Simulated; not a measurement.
{"formula": "Ba2TbReO6", "space_group": "Fm-3m", "property": "magnetic ground state among collinear orders", "method": {"name": "r²SCAN", "program": "our DFT code", "known_error": "On oxides and halides that come out as metals without a U in our tests, it told rightly whether a magnet has a net moment or is an antiferromagnet in 25 of 44, and gave moments to 32 of 38 that have no magnetic order. Its competing phases and elements may have used one too. Put on one zero, their energies agreed within 0.13 meV per atom in nine of ten, but about one magnetic run in fifty ended in another state."}, "notes": ["The moments are spins alone, and a site's is that within a sphere whose radius is about 0.4 of its atom's shortest bond. That holds only a third to three quarters of a 4d or 5d ion's spin.", "The values with spin–orbit coupling rest on a further run, with no atom moved and the spins started along c. All the others leave it out. That run, and the one without it on the same k-points, are VASP's in r²SCAN, since our DFT code can't add it with our PAW files that hold 4f electrons in the core. VASP's hold them there too.", "Tb is calculated as trivalent, with its 4f electrons held in the core, so their moment and levels are left out. Its PAW file is pslibrary's, regenerated with an added f projector that was set by agreement with VASP.", "Without a U, r²SCAN can turn an insulating oxide or halide with moments into a metal.", "The ground state's values with spin–orbit coupling are our DFT code's without it, plus the changes that VASP finds in r²SCAN, since our DFT code can't add it with our PAW files that hold 4f electrons in the core.", "The magnetic orders were compared without spin–orbit coupling, which is strong on Re, and can change which is lowest.", "r²SCAN can give a metal moments that are too large, or that the real one lacks, and can choose the wrong order."], "caution": "Some of these results are doubtful; see the notes after them.", "values": {"magnetic_order_without_4f_moments": "antiferromagnetic", "kind_of_order_is_decided_in_this_method": true, "net_moment_without_4f_moments_μB_per_formula_unit": 0.0, "site_moments_without_4f_moments_μB": {"Re": [0.86, -0.86]}, "with_spin_orbit": {"sizes_of_spin_moments_without_4f_moments_μB": {"Re": 0.85}}, "without_it_on_the_same_k_points": {"sizes_of_spin_moments_without_4f_moments_μB": {"Re": 0.87}}, "list_of_orders": [{"order": "the ground state's order (spins opposed in half of the Re–Re pairs at 5.95 Å)", "energy_meV_per_magnetic_atom": -3.1}, {"order": "parallel spins", "energy_meV_per_magnetic_atom": 0}, {"order": "spins opposed in 7/12 of the Re–Re pairs at 5.95 Å", "energy_meV_per_magnetic_atom": 12.0}, {"order": "spins opposed in 2/3 of the Re–Re pairs at 5.95 Å", "energy_meV_per_magnetic_atom": 32}]}, "structure": {"cell": {"a": 8.405}, "sites": [["Ba", "8c", 0.25, 0.25, 0.25], ["Tb", "4a", 0, 0, 0], ["Re", "4b", 0.5, 0.5, 0.5], ["O", "24e", 0.2665, 0, 0]], "relaxed_in": "r²SCAN", "starting_structure": "a calculated one from the Open Quantum Materials Database"}, "ground_state": {"method": "r²SCAN", "program": "our DFT code", "energy_above_hull_meV_per_atom": 0}, "notes_on_the_results": {"notes": ["By their coarse meshes of k-points, the list's energies can be several meV off.", "Spins are opposed in half of the Re–Re pairs at 5.94 Å and in all at 8.40 Å. The spins form alternating (111) layers, 4.9 Å apart.", "This is the lowest state found from nine collinear starts. The list's distances and energies, per Re, are from rougher runs with fewer k-points, on the structure relaxed from parallel spins. With the two compared states relaxed and with the full k-points, this state lies 11.6 meV per Re below parallel spins. The list leaves out the state without moments, which lies at +320.", "The Re ions lie on a symmetry axis and, by a rough count from the net moment, may have their d level partly filled. Uniform strains that split it led to no clearly lower state, but no run started from a Jahn–Teller distortion that alternates from ion to ion. So r²SCAN could have missed a gap that needs such a distortion, or an order of the orbitals or charges.", "Spin–orbit coupling takes the ground state's density of states at the Fermi level from 0.41 to 0.29 per eV per atom."]}}